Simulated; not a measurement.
{"formula": "Ba3Al2SnSi", "space_group": "Imm2", "property": "Bader charges", "method": {"name": "r²SCAN, with Bader's analysis of an all-electron density by linearised augmented plane waves (LAPW), on the structure that was relaxed by PAW", "program": "The DFT code, after a first analysis in the DFT code", "known_error": "LAPW is used since a first analysis by PAW showed a very flat density between the atoms. There a small change of the density can create, remove or multiply the electrons outside the atoms, and the DFT code warns that even a small error or strain can change an atom's charge by over 1 e. We give no figure for LAPW's own error, and these values are for one functional, one volume and one k-mesh, and for its default basis. A larger basis can still change or remove a faint maximum."}, "notes": ["Sites are numbered by element in the order of the structure's list, and are given only where an element's atoms differ by 0.05 e or more.", "A Bader charge is not an oxidation state: in a salt it's usually smaller, and in an alloy it also counts how the atoms share the space.", "Our own script averages the atoms' charges, and gives any maximum of the density on a bond between two like atoms of a non-metal or metalloid to those atoms.", "Electrons between the atoms, as in an electride, count as an atom's unless the density has a maximum there.", "The values leave out spin–orbit coupling."], "values": {"mean_charges_e": {"Ba": 1.18, "Al": 0.3, "Sn": -1.98, "Si": -2.15}, "charges_of_unlike_sites_e": {"Al1": 0.66, "Al2": -0.06}, "mean_basin_volumes_Å3": {"Ba": 31.9, "Al": 22.9, "Sn": 50.0, "Si": 45.4}}, "structure": {"cell": {"a": 4.46, "b": 5.221, "c": 20.36}, "sites": [["Ba", "2a", 0, 0, 0], ["Ba", "2a", 0, 0, 0.367], ["Ba", "2b", 0, 0.5, 0.6773], ["Al", "2b", 0, 0.5, 0.1134], ["Al", "2b", 0, 0.5, 0.2396], ["Sn", "2a", 0, 0, 0.8161], ["Si", "2a", 0, 0, 0.5476]], "relaxed_in": "r²SCAN", "starting_structure": "a calculated one from the Open Quantum Materials Database"}, "ground_state": {"method": "r²SCAN", "program": "dft", "energy_above_hull_meV_per_atom": 23, "magnetic_order": "none"}, "notes_on_the_results": {"notes": ["LAPW finds no maxima of the density that belong to no atom, but a small change of the density could create some.", "A run by PAW on the same build, with a cutoff of 700 eV, has no electrons outside the atoms, and the same charges within 0.02 e."]}, "run_times": {"this_property": ["r²SCAN single point with Bader charges (7 atoms, 392 k-points): 27 s on 4 vCPUs (AMD EPYC).", "r²SCAN all-electron LAPW single point with Bader charges (7 atoms, 392 k-points): 2.7 min on 4 vCPUs (Intel Xeon).", "r²SCAN single point with Bader charges (7 atoms, 392 k-points, 700 eV cutoff): 38 s on 4 vCPUs (Intel Xeon).", "Together these used 15 vCPU-minutes."]}}